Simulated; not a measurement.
{"formula": "Cs2TlCeF6", "space_group": "Fm-3m", "property": "magnetic ground state among collinear orders", "method": {"name": "r²SCAN+U (U = 1 eV on Ce)", "program": "dft", "known_error": "On oxides and halides of Ce and uranium we have tested it on only two measured magnets, which are too few to give its error."}, "notes": ["The moments are spins alone, and a site's is that within a sphere whose radius is about 0.4 of its atom's shortest bond.", "The values with spin–orbit coupling rest on a further run, with no atom moved and the spins started along c. All the others leave it out. A small change in Ce's spin doesn't show that the coupling matters little.", "In our tests on UO₂, CeO₂ and CeF₃, the gap in r²SCAN+U was about 1 to 3 eV too narrow (against the measured gaps in Chen and Kaltsoyannis, J. Phys. Chem. C 126, 11426, 2022; Lukens et al., Chemical Science, 2023; and Itoh et al., Journal of Luminescence, 2009).", "With spin–orbit coupling a gap in r²SCAN+U is usually too narrow, so it needn't be nearer the real one than the gap without."], "caution": "Some of these results are doubtful; see the notes after them.", "values": {"magnetic_order": "ferromagnetic", "kind_of_order_is_decided_in_this_method": false, "net_moment_μB_per_formula_unit": 1.0, "magnetisation_T": 0.048, "site_moments_μB": {"Ce": 0.93}, "with_spin_orbit": {"sizes_of_spin_moments_μB": {"Ce": 0.92}, "net_spin_moment_μB_per_formula_unit": 0.99}, "without_it_on_the_same_k_points": {"sizes_of_spin_moments_μB": {"Ce": 0.93}, "net_spin_moment_μB_per_formula_unit": 1.0}, "list_of_orders": [{"order": "parallel spins", "energy_meV_per_magnetic_atom": 0}, {"order": "spins opposed in 2/3 of the Ce–Ce pairs at 6.98 Å", "energy_meV_per_magnetic_atom": 0.1}, {"order": "spins opposed in half of the Ce–Ce pairs at 6.98 Å", "energy_meV_per_magnetic_atom": 0.1}, {"order": "no moments", "energy_meV_per_magnetic_atom": 963}]}, "structure": {"cell": {"a": 9.872}, "sites": [["Cs", "8c", 0.25, 0.25, 0.25], ["Tl", "4a", 0, 0, 0], ["Ce", "4b", 0.5, 0.5, 0.5], ["F", "24e", 0.2686, 0, 0]], "relaxed_in": "r²SCAN+U (U = 1 eV on Ce)", "starting_structure": "a calculated one from the Alexandria database"}, "ground_state": {"method": "r²SCAN+U", "program": "dft", "energy_above_hull_meV_per_atom": 56}, "notes_on_the_results": {"notes": ["By their coarse meshes of k-points, the list's energies can be several meV off.", "The lowest orders that were compared lie within 1 meV per magnetic atom of each other, so in this method the crystal would order only below about 10 K, if at all, unless other pairs of spins couple more strongly.", "The magnetic order is undecided, since the lowest states are too close to rank with confidence. One of them has opposed spins and no net moment, and the values are for another.", "This is the lowest state found from four collinear starts. The list's distances and energies, per Ce, are from rougher runs with fewer k-points, on the structure relaxed from parallel spins. With the full k-points, and relaxed only where that promised a gain, the best other state lies within 0.1 meV per Ce of it. In the rougher runs, an opposed order at +0.1 meV per Ce has a gap in r²SCAN+U that is 0.06 eV wider than parallel spins'. In the list, the state at +963 is a metal.", "The electrons with a U may settle in several states, and this is the lowest that a search found in this cell. The moment on Ce is the spin alone, without the orbital moment, which opposes the spin and is usually larger. A run that starts from free atoms' orbitals, with high parallel spins, ends instead in a metal. That lies 84 meV per atom above the lowest state that a search of the orbitals finds, with both on a starting guess that a learned potential had relaxed and DFT hadn't."]}}